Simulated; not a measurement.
{"formula": "ScIrGa3", "space_group": "Pm-3m", "property": "plasma frequency and Fermi velocity", "method": {"name": "r²SCAN", "program": "The DFT code and BoltzTraP2 26.3.1", "known_error": "In our tests on 28 metals, its plasma frequencies missed the measured ones by 13% in the median and were mostly too high, most of all in the magnets Fe and FeSn, at 1.7 and 2.6 times the measured."}, "notes": ["BoltzTraP2 interpolated the bands from 44 irreducible k-points. The sums over the Fermi surface are at 300 K, without spin–orbit coupling. The plasma frequency is Drude's, unscreened. All electrons are taken to have one mean free path λ, which isn't calculated. Correlations that make electrons heavier are left out."], "values": {"plasma_frequency_eV": 2.94, "rms_fermi_velocity_1e5_m_per_s": 3.85, "resistivity_times_mean_free_path_1e-16_ohm_m2": 23.1}, "structure": {"cell": {"a": 6.228}, "sites": [["Sc", "3c", 0, 0.5, 0.5], ["Ir", "3d", 0.5, 0, 0], ["Ga", "1b", 0.5, 0.5, 0.5], ["Ga", "8g", 0.2181, 0.2181, 0.2181]], "relaxed_in": "r²SCAN", "starting_structure": "a calculated one from the Alexandria database"}, "ground_state": {"method": "r²SCAN", "program": "dft", "energy_above_hull_meV_per_atom": 20, "magnetic_order": "none"}, "notes_on_the_results": {"notes": ["On their own k-mesh, these sums have 0.36 states per eV and atom at the Fermi level."]}, "run_times": {"this_property": ["r²SCAN single point with band energies, 2 runs (15 atoms, 256 k-points): 23 s (bands at 28 k-points) and 27 s (bands at 44 k-points) on 4 vCPUs (AMD EPYC).", "r²SCAN single point with band energies (15 atoms, 256 k-points, bands at 320 k-points): 29 s on 16 vCPUs (AMD EPYC).", "BoltzTraP2, band interpolation and Boltzmann transport, 2 runs (15 atoms, 6 bands): 3 s (28 irreducible k-points) and 3 s (44 irreducible k-points) on 4 vCPUs (AMD EPYC).", "Together these used 11 vCPU-minutes."]}}